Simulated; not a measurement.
{"formula": "Au2TiTe3", "space_group": "C2/m", "property": "band gap under pressure", "method": {"name": "r²SCAN+rVV10, from cells of slightly less and more volume with the shape and atoms relaxed, at 0 K", "program": "dft", "known_error": "In our tests of r²SCAN on nine mostly stiff crystals without moments, the gap's dE/d ln V was on average 1.0 eV from the measured one and its dE/dP 7 meV per GPa, though a soft crystal's error per GPa can be many times that."}, "notes": ["The slopes leave out spin–orbit coupling, which can change them.", "The remaining notes are on the crystal's structure and ground state.", "Without spin–orbit coupling, a narrow gap in r²SCAN+rVV10 of a compound of Sb, Te, Hg or Tl can be too wide as well as too narrow."], "caution": "Some of these results are doubtful; see the notes after them.", "values": {"gap_slope_with_pressure_meV_per_GPa": -32.2, "gap_slope_with_log_volume_eV": 1.58, "least_direct_gap_slope_with_log_volume_eV": 0.67, "hydrostatic_bulk_modulus_GPa": 49.2}, "structure": {"cell": {"a": 20.279, "b": 4.127, "c": 7.337, "beta": 94.14}, "sites": [["Au", "4i", 0.0457, 0, 0.1565], ["Au", "4i", 0.2947, 0, 0.5498], ["Ti", "4i", 0.3538, 0, 0.9318], ["Te", "4i", 0.0983, 0, 0.8307], ["Te", "4i", 0.2437, 0, 0.1884], ["Te", "4i", 0.4244, 0, 0.6203]], "relaxed_in": "r²SCAN+rVV10", "starting_structure": "a guess, made by putting other elements into another crystal's structure, and relaxing or resizing it with learned potentials"}, "ground_state": {"method": "r²SCAN+rVV10", "program": "dft", "energy_above_hull_meV_per_atom": 67, "band_gap_eV": 0.08, "band_gap_with_spin_orbit_eV": 0.08, "magnetic_order": "none"}, "notes_on_the_results": {"notes": ["With 1% less and more volume (steps of 0.01 in ln V), and the shape and atoms relaxed, the pressure changes by +0.51 and −0.47 GPa, which is a bulk modulus of 49.2 GPa. Each 1% of volume changes a by 0.30%, b by 0.27% and c by 0.45%, and the angles too.", "The r²SCAN+rVV10 gap changes by −17 meV when squeezed and by +15 meV when stretched, so dE/d ln V is 1.58 eV and dE/dP is −32.2 meV per GPa.", "The least direct gap changes by −6 meV when squeezed and by +7 meV when stretched, so its dE/d ln V is 0.67 eV and its dE/dP is −13.5 meV per GPa.", "A slope of under 1 eV in the volume is within the method's error, so even its sign is unsure."]}, "run_times": {"this_property": ["r²SCAN+rVV10 relaxation in a fixed cell, 9 runs (12 atoms, 135 k-points): from 8 s (1 step) to 60 s (6 steps) on 16 vCPUs, summing to 4.8 min.", "r²SCAN+rVV10 single point with band energies, 3 runs (12 atoms, 100 k-points, bands at 133 k-points): 11 to 30 s each on 16 vCPUs, summing to 52 s.", "Together these used 90 vCPU-minutes."]}}